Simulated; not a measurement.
{"formula": "VMoO5", "space_group": "Cm", "property": "refractive index and optical absorption", "method": {"name": "r²SCAN+U+rVV10 by independent particles, moved to HSE06's gap, without excitons, local fields, phonons or spin–orbit coupling", "program": "dft", "known_error": "We have no test on magnets, and in our tests on 54 other crystals with direct gaps over 1.2 eV, it missed the refractive index measured below the gap by 3% on average."}, "notes": ["Those differ slightly, which adds to the error of any difference between the runs, and can by itself fail a check.", "In a magnet one shift for all transitions is crude, and those within an ion's own shell, which colour many such crystals, are missing.", "The onsets share the error of HSE06's gap. In our one test on a magnet of a 4d or 5d metal HSE06's gap was about 2 eV wider than the measured one, and in 44 magnetic insulators of 3d metals it missed by 0.7 eV on average.", "Coordinates of k are in the reciprocal axes of the conventional cell.", "The remaining notes are on the crystal's structure and ground state.", "r²SCAN+U+rVV10 can choose the wrong magnetic order, or give one to a crystal that really has none.", "A U can give moments to a compound with one d electron that really has none, as it does the metal SrVO₃, and VO₂, whose ions really pair."], "caution": "Some of these results are doubtful; see the notes after them.", "structure": {"cell": {"a": 11.805, "b": 3.73, "c": 4.093, "beta": 89.12}, "sites": [["V", "2a", 0, 0, 0], ["Mo", "2a", 0.2999, 0, 0.7916], ["O", "2a", -0.0022, 0, 0.3886], ["O", "2a", 0.1445, 0, 0.897], ["O", "2a", 0.2958, 0, 0.3782], ["O", "2a", 0.4657, 0, 0.9024], ["O", "2a", 0.8312, 0, 0.8999]], "relaxed_in": "r²SCAN+U+rVV10 (U = 1 eV on V and 2.7 eV on Mo)", "starting_structure": "a calculated one from the Materials Project"}, "values": {"refractive_index_at_long_wavelengths": 2.55, "electronic_permittivity": 6.61, "refractive_index_at_589_nm": 2.63, "refractive_index_at_589_nm_by_polarisation": {"nearly perpendicular to the bc plane": 2.87, "along b": 2.49, "at 5° from c": 2.53}, "birefringence_at_long_wavelengths": 0.766, "birefringence_at_589_nm": 0.379, "abbe_number": null, "onset_of_direct_absorption_at_1_per_μm_eV": 1.67, "onset_above_band_gap_eV": 0.14, "onset_of_direct_absorption_at_10_per_μm_eV": 1.75, "direct_absorption_at_589_nm_per_μm": 12, "efficiency_of_an_ideal_solar_cell_0.5_μm_thick_by_direct_absorption_percent": 26.4}, "ground_state": {"method": "r²SCAN+U+rVV10", "program": "dft", "energy_above_hull_meV_per_atom": 42, "magnetic_order": "ferromagnetic", "kind_of_order_is_decided_in_this_method": false}, "notes_on_the_results": {"notes": ["Every transition is moved up by 0.45 eV, which makes the least direct gap 1.67 eV, as in HSE06. The band gap in HSE06 is 1.52 eV, and without a phonon or the flip of a spin nothing is absorbed between the two.", "The transition across r²SCAN+U+rVV10's least direct gap, at a point near k = (0.01, 0.44, −0.01), is weak: its Kane energy 2|p|²/m is 0.51 eV, as a mean over polarisations. No transition at that point up to 3.0 eV higher has a mean Kane energy of 1 eV. But absorption is strong just above that gap, so the transition across the least direct gap doesn't describe the edge.", "Some polarisation reaches 1 per μm at 1.67 eV, and at 2.24 eV all of them do, a spread of 0.57 eV. The first polarisation lies nearly perpendicular to the bc plane and the last at 6° from c, 88° apart.", "Up to 9 eV, the mean ε₂, smoothed by 0.1 eV, has 5 peaks, of which the lowest in energy and the most prominent are 6.2 at 1.9 eV, 4.9 at 2.3 eV, 7.1 at 5.0 eV and 6.4 at 7.5 eV.", "Light of 589 nm lies above the direct gap, so the index there is the real part of a complex one, which we haven't tested and which can change fast with the wavelength. The mean index doesn't rise from 656 nm to 486, where it is 2.80 and 2.31, so it has no Abbe number.", "The mean indices, the absorption, its onsets and the efficiency are from n and k averaged over the three principal polarisations, whose permittivities are the eigenvalues of the complex tensor. The electronic permittivity is the mean of those eigenvalues in the static limit, and so needn't be the mean index squared. At 589 nm the three polarisations have indices of 2.49, 2.53 and 2.88, and coefficients 4πk/λ of 0.39, 0.07 and 36 per μm. The onsets that are given for single polarisations are for linear ones, which needn't be these. Where the polarisations differ much, a real film or powder can be far from their mean, depending on its grains' size and orientation.", "Sunlight (AM1.5G) offers 28.2 mA/cm² above the band gap of 1.52 eV, of which a film 500 nm thick on a mirror, with no reflection at its front, absorbs 23.4 by direct transitions. With only the radiative loss of a perfect absorber with that gap, a film's efficiency would be 26.4%.", "HSE06 can hold up moments and open a false gap in a compound of a 4d or 5d metal that is really a metal, as many ruthenates and molybdates are.", "The remaining notes are on the crystal's structure and ground state.", "The crystal's strongest bonds, judged by their lengths, formed layers before its relaxation, and now form a three-dimensional network.", "The crystal lies 42 meV per atom above another structure of this formula, one from our own calculations in space group P4/n.", "Another structure of this formula, one from the Materials Project in space group P4/n, lies 21 meV per atom below the crystal.", "The magnetic order is undecided, since the lowest states are too close to rank with confidence.", "The gap depends on the order: in r²SCAN+U+rVV10 and on the same k-points, another state, with opposed spins and no net moment, has a gap that is 0.09 eV wider.", "The gap in r²SCAN+U+rVV10 may be too narrow, but a U on Mo or W can also open a gap in a crystal that is really a metal."]}, "run_times": {"this_property": ["HSE06 single point with band energies (7 atoms, 72 k-points, bands at 6 k-points, spin-polarised): 26 s on 16 vCPUs (AMD EPYC).", "PBEsol+U single point, 2 runs (7 atoms, 36 k-points, spin-polarised): 6 to 7 s each on 4 vCPUs (AMD EPYC).", "PBEsol+U search for the lowest filling of the orbitals (7 atoms, 36 k-points, spin-polarised, light settings): 5 s on 4 vCPUs (AMD EPYC).", "HSE06 single point with band energies (7 atoms, 72 k-points, bands at 6 k-points, spin-polarised): 2.1 min on 16 vCPUs (AMD EPYC).", "r²SCAN+U+rVV10 single point with independent-particle optics, 2 runs (7 atoms, 576 k-points, spin-polarised): 32 s (1 k-point for the optics, 20 empty bands) and 2.7 min (31 empty bands, k·p interpolation between the k-points) on 16 vCPUs (AMD EPYC).", "Together these used 93 vCPU-minutes."]}}